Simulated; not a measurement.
{"formula": "NbN", "space_group": "P-6m2", "property": "dilute substitutional solute", "of": {"solute": "F", "on_the_site_of": "N"}, "method": {"name": "r²SCAN supercell, relaxed in a fixed cell and corrected for its strain", "program": "dft", "known_error": "In pure non-magnetic metals, plain r²SCAN missed 22 measured heats of solution by 0.13 eV on average and up to 0.5, 32 changes of volume by 0.6 Å³ and up to 3.8, with transition metals' the worst, and 18 bindings with a vacancy by 0.07 eV and up to 0.2, and all three heats at saturation were 0.3 to 0.7 eV too high; no compound was checked."}, "notes": ["One atom of F took the place of one of N in a supercell of 64 atoms that repeats every 9.7 Å, and the atoms were relaxed in the fixed cell.", "No site between the atoms was calculated. Each relaxation kept its starting symmetry, so a lower form with less would have been missed. Zero-point motion and the entropy of vibrations are left out.", "The remaining notes are on the crystal's structure and ground state.", "A real form can lie above another if it is made at high pressure or temperature. DFT can also misrank two forms, as r²SCAN puts rutile above anatase, and hcp Co above bcc."], "caution": "Some of these results are doubtful; see the notes after them.", "values": {"replaces": "N", "heat_of_solution_from_its_element_eV": -0.76, "chemical_potential_of_the_replaced_atom_for_that_heat_from_its_element_eV": -2.17, "heat_of_solution_at_saturation_eV": 3.28, "change_of_volume_Å3_per_solute_atom": 3.1, "strongest_binding_with_a_neighbouring_vacancy_that_is_not_rare_at_that_chemical_potential_eV": null}, "structure": {"cell": {"a": 2.953, "c": 2.877}, "sites": [["Nb", "1a", 0, 0, 0], ["N", "1d", "1/3", "2/3", 0.5]], "relaxed_in": "r²SCAN", "starting_structure": "a calculated one from the Materials Project"}, "ground_state": {"method": "r²SCAN", "program": "dft", "energy_above_hull_meV_per_atom": 6, "magnetic_order": "none"}, "notes_on_the_results": {"notes": ["With a vacancy of N at 2.95 Å, a check fails. The electrons or holes that it frees crowd the bands of so small a supercell, which can make its energy far too high. So any figure below for the binding energy is only as calculated, and doesn't count as a value.", "Its heat of solution on N is −0.76 eV, counted from F₂ molecules, so dissolving it gives off heat. That is for the growth of the host that favours the solute most, with a chemical potential, counted from the element at 0 K, of −2.17 eV for N, in equilibrium with solid Nb₂N from the Materials Project. At saturation the heat on N is 3.28 eV, with chemical potentials, counted from the elements at 0 K, of −4.03 eV for F and −2.17 eV for N, in equilibrium with solid Nb₂N from the Materials Project and solid Nb₂F₅ from the Materials Project. The higher that is, the less dissolves there. The other elements' sites weren't calculated, and may be cheaper.", "Relaxing moves the nearest atoms: 6 Nb by 0.07 Å outwards on average. By the cell's stress and the host's bulk modulus, each atom of F would swell the crystal by 3.1 Å³, or 28% of a mean atom's volume. No moment was put on the solute.", "Its binding energy with a vacancy of N at 2.88 Å is 0.04 eV, so they attract. There the F, which is on N, hardly moves towards the empty site or away. With other neighbours it is 1.69 eV for Nb at 2.23 Å and −0.08 eV for N at 2.95 Å. Each is counted from the solute and the vacancy in cells of their own, with every cell corrected for its strain. A lone vacancy takes 2.52 eV on N and 3.22 eV on Nb, in the growth for which the heat of solution is given. A kind that takes over 0.3 eV more than the cheapest is rare, and its binding doesn't count.", "The remaining notes are on the crystal's structure and ground state.", "The crystal lies 6 meV per atom above another structure of this formula, one built by analogy with a form of TaN, in space group P-62m."]}, "run_times": {"this_property": ["Choice of a supercell: 4 s on 16 vCPUs (AMD EPYC).", "r²SCAN single point, 3 runs (2 atoms, 6,912 k-points): 8 to 14 s each on 4 vCPUs (AMD EPYC), summing to 32 s.", "r²SCAN single point, 12 runs: from 55 s (63 atoms, 3×3×3 k-mesh, spin-polarised) to 8.0 min (63 atoms, 6×6×6 k-mesh, spin-polarised) on 16 vCPUs (AMD EPYC), summing to 34 min.", "r²SCAN relaxation in a fixed cell, 14 runs (3×3×3 k-mesh): from 28 s (64 atoms, 3 steps) to 2.7 min (63 atoms, spin-polarised, 5 steps) on 16 vCPUs (AMD EPYC), summing to 15 min.", "Together these used 13 vCPU-hours.", "Its runs, timed or not, include those on the perfect crystal, but not any shared ones behind its elements' energies and its competing phases."]}}